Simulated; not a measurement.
{"formula": "La2Mg4FePt", "space_group": "Amm2", "property": "orbital make-up of the electronic states", "method": {"name": "r²SCAN, with Löwdin's projections of the states", "program": "our DFT code", "known_error": "In our tests on 61 crystals, our DFT code and VASP agreed within 0.05 eV on a centre and 1 point on a share nine times in ten, but another choice of orbitals often changes a share by 10 to 60% of itself, and typically moves a centre by 0.1 eV, or by 0.3 for an early metal's d and 0.7 for a metal's p."}, "notes": ["Our DFT code projects the states on free atoms' orbitals, made orthogonal by Löwdin's method, and our own script averages over energy, so counts and shares are approximate.", "A shell's centre is the mean energy of the middle 80% of its filled states, over all its element's atoms, and its marks are the means around their 10% and 90% points. Its count includes its share of the bonds, so a formally empty shell has one too.", "Energies are from the Fermi level, and states are counted down to −12 eV, or −17 for La 5d. A shell may have gaps between its marks, so its centre is a mean and needn't be a level. Weight in a distant band can pull a mark far out, and the centre too.", "Densities of states are of both spins, and are converged to about 5%, except beside narrow peaks and in dips. Those at the Fermi level are averaged over about 0.1 eV, so beside a steep edge they take in its tail.", "The rest of the states lies in shells that aren't named, such as most elements' outer s, or in no orbital, as between the atoms. Most metals' empty p shells aren't projected on, so their neighbours' counts and shares take in part of that weight.", "The d shell of La is wide enough to take in part of the neighbours' states, so its weight in the filled states and at the Fermi level can be too high.", "The f shell of La is empty in the free atom, so its count is mixed in from other states, and its weight in the filled states and at the Fermi level depends much on the projection.", "These states are calculated without spin–orbit coupling, which would split Pt 5d.", "The remaining notes are on the crystal's structure and ground state.", "r²SCAN puts the magnetic metals Cr, Fe and Co too low in energy beside many of their compounds, so one that has been made can seem unstable, most of all where that element is among its competing phases.", "r²SCAN can give a metal moments that are too large, or that the real one lacks, and can choose the wrong order."], "structure": {"cell": {"a": 8.415, "b": 4.346, "c": 10.342}, "sites": [["La", "2a", 0, 0, 0], ["La", "2b", 0.5, 0, 0.1139], ["Mg", "4c", 0.1963, 0, 0.7116], ["Mg", "4c", 0.3068, 0, 0.3982], ["Fe", "2a", 0, 0, 0.2765], ["Pt", "2b", 0.5, 0, 0.8281]], "relaxed_in": "r²SCAN", "starting_structure": "a calculated one from the Open Quantum Materials Database"}, "values": {"filled_shells": {"La 5d": {"electrons_per_atom": 2.8, "centre_eV": -1.8, "lower_mark_eV": -4.1, "upper_mark_eV": -0.3}, "La 4f": {"electrons_per_atom": 0.2, "centre_eV": -1.43, "lower_mark_eV": -3.6, "upper_mark_eV": -0.2}, "Fe 3d": {"electrons_per_atom": 6.8, "centre_eV": -2.34, "lower_mark_eV": -3.3, "upper_mark_eV": -0.5}, "Pt 5d": {"electrons_per_atom": 9.2, "centre_eV": -3.49, "lower_mark_eV": -4.1, "upper_mark_eV": -2.6}}, "states_at_the_fermi_level_per_eV_per_atom": 0.5, "mean_states_per_eV_per_atom_in_ranges_from_the_fermi_level": {"−1.5 to 0 eV": 0.68, "−0.3 to 0 eV": 0.59, "0 to 0.3 eV": 0.58, "0 to 1.5 eV": 0.72}, "shares_at_the_fermi_level_percent": {"La 5d": 41, "Fe 3d": 15, "La 4f": 5, "Pt 5d": 3, "the rest": 35}, "states_at_the_fermi_level_per_eV_per_atom_of_its_element": {"La 5d": 0.83, "La 4f": 0.099, "Fe 3d": 0.61, "Pt 5d": 0.12}}, "ground_state": {"method": "r²SCAN", "program": "our DFT code", "energy_above_hull_meV_per_atom": 115, "magnetic_order": "ferromagnetic"}, "notes_on_the_results": {"notes": ["Within 1.5 eV of the Fermi level the density of states, per eV and atom and averaged over about 0.1 eV, is highest (0.99) at +0.95 eV. Within 1.5 eV of the Fermi level it is lowest (0.44) at the lower end of that range."]}, "run_times": {"this_property": ["Our DFT code, r²SCAN single point with density of states (8 atoms, 405 k-points, 2,048-point k-mesh for the density of states, spin-polarised): 2.7 min on 16 vCPUs (Intel Xeon)."]}}